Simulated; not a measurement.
{"formula": "La6Pt3Ge", "space_group": "P2_1/m", "property": "electric field gradients and quadrupole couplings", "method": {"name": "r²SCAN", "program": "dft", "known_error": "These runs use's own PAW data, which differ from the ground state's."}, "notes": ["The gradients are for atoms at rest. Vzz is the tensor's principal value of largest size. A coupling is the size of eQVzz/h, for the isotope's tabulated quadrupole moment Q (Stone, IAEA, INDC(NDS)-0833, 2021). A site's number counts its element's sites in the structure's order.", "Spin–orbit coupling is left out, which can move the gradients at and beside Pt. In our tests it moved some heavy elements' by next to nothing, and Bi's in Bi₂Se₃ by over half."], "caution": "Some of these results are doubtful; see the notes after them.", "structure": {"cell": {"a": 12.026, "b": 4.337, "c": 12.326, "beta": 107.89}, "sites": [["La", "2e", 0.0268, 0.25, 0.3909], ["La", "2e", 0.1072, 0.25, 0.9421], ["La", "2e", 0.3801, 0.25, 0.5435], ["La", "2e", 0.5852, 0.25, 0.9014], ["La", "2e", 0.6959, 0.25, 0.2407], ["La", "2e", 0.7695, 0.25, 0.731], ["Pt", "2e", 0.0554, 0.25, 0.165], ["Pt", "2e", 0.3486, 0.25, 0.9208], ["Pt", "2e", 0.8163, 0.25, 0.5027], ["Ge", "2e", 0.447, 0.25, 0.3096]], "relaxed_in": "r²SCAN", "starting_structure": "a calculated one from the Alexandria database"}, "values": {"sites": {"La1": {"Vzz_1e21_V_per_m2": 3.05, "asymmetry": 0.26, "isotope": "139La", "quadrupole_coupling_size_MHz": 15.2, "highest_NQR_line_MHz": 3.24}, "La2": {"Vzz_1e21_V_per_m2": -3.04, "asymmetry": 0.17, "isotope": "139La", "quadrupole_coupling_size_MHz": 15.1, "highest_NQR_line_MHz": 3.23}, "La3": {"Vzz_1e21_V_per_m2": 12.4, "asymmetry": 0.13, "isotope": "139La", "quadrupole_coupling_size_MHz": 61.9, "highest_NQR_line_MHz": 13.2}, "La4": {"Vzz_1e21_V_per_m2": 14.8, "asymmetry": 0.19, "isotope": "139La", "quadrupole_coupling_size_MHz": 73.8, "highest_NQR_line_MHz": 15.8}, "La5": {"Vzz_1e21_V_per_m2": -6.42, "asymmetry": 0.38, "isotope": "139La", "quadrupole_coupling_size_MHz": 32.0, "highest_NQR_line_MHz": 6.75}, "La6": {"Vzz_1e21_V_per_m2": 13.8, "asymmetry": 0.08, "isotope": "139La", "quadrupole_coupling_size_MHz": 68.8, "highest_NQR_line_MHz": 14.7}, "Pt1": {"Vzz_1e21_V_per_m2": -12.1, "asymmetry": 0.48, "Vzz_axis": "at 55° to its shortest bond (to La)"}, "Pt2": {"Vzz_1e21_V_per_m2": 8.94, "asymmetry": 0.92, "Vzz_axis": "along b"}, "Pt3": {"Vzz_1e21_V_per_m2": 9.96, "asymmetry": 0.81, "Vzz_axis": "along b"}, "Ge": {"Vzz_1e21_V_per_m2": 0.72, "asymmetry": 0.82, "isotope": "73Ge", "quadrupole_coupling_size_MHz": 3.41, "highest_NQR_line_MHz": 0.535}}}, "ground_state": {"method": "r²SCAN", "program": "dft", "energy_above_hull_meV_per_atom": 60, "magnetic_order": "none"}, "notes_on_the_results": {"notes": ["By Löwdin's projections in the DFT code, Pt1's d orbitals hold 8.98 electrons, and dxy + dx²−y² − (dxz + dyz)/2 − dz² is −0.03, with z along the axis of Vzz; Pt2's d orbitals hold 8.94 electrons, and dxy + dx²−y² − (dxz + dyz)/2 − dz² is +0.01, with z along the axis of Vzz; Pt3's d orbitals hold 8.95 electrons, and dxy + dx²−y² − (dxz + dyz)/2 − dz² is −0.01, with z along the axis of Vzz. These counts move charge from anions to cations, so they compare only between sites with like neighbours, and to about 0.03 electron. A positive imbalance makes Vzz more positive, but uneven p orbitals, which aren't counted, often outweigh it.", "The gradient at Pt1, Pt2 and Pt3 is what is left of large parts that cancel.", "At La1, La2, La3, La4, La5, La6 and Ge, a coarser mesh of k-points may change the gradient by up to a quarter, or by 0.04 × 10²¹ V/m² where it is small.", "We haven't compared a gradient at Pt1, Pt2 and Pt3 with measurement, so the known error doesn't cover it.", "Where the asymmetry is near 1, Vzz's sign and axis say little."]}, "run_times": {"this_property": ["r²SCAN single point with electric field gradients (20 atoms, 360 k-points): 56 s on 16 vCPUs (Intel Xeon).", "r²SCAN single point with electric field gradients on a coarser k-mesh as a check (20 atoms, 144 k-points): 3.1 min on 4 vCPUs (Intel Xeon).", "r²SCAN single point (20 atoms, 144 k-points): 80 s on 16 vCPUs (Intel Xeon).", "Together these used 49 vCPU-minutes."]}}